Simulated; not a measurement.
{"material": "LiRh2Ge", "space_group": "Fm-3m (225)", "method": "Plane-wave PAW DFT in our DFT code, on a perfect, fully ordered crystal, which may really be disordered, or stable only at another pressure or temperature. The main method, r²SCAN, relaxed it at 0 K within its space group, and searched its primitive cell for a lower electronic or magnetic state. Its Fermi surface is in r²SCAN, PBEsol, LAK (the meta-GGA of Lebeda, Aschebrock and Kümmel), HSE06 and r²SCAN with spin–orbit coupling, all from that structure and any moments, with no further search. Spin–orbit coupling is left out unless it's named. The interpolated bands were cut into sheets at a row of energies, for a thermal mean at 295 K, and Chambers's formula was summed over the electrons' semiclassical orbits on them, without magnetic breakdown. Except in any section on phonons, the scattering isn't calculated. Every state is assumed to have either the same mean free path λ or the same relaxation time, whose size then cancels from the weak-field Hall coefficient.", "definitions": "The Hall tensor R is that of E = (R B) × J, and is negative for electrons. Its mean is a third of its trace. The Hall density is 1/|eR|, from that mean, and counts the carriers only for a single round pocket. ρλ is the resistivity times an equal path, and its mean is that of the mean conductivity. The Hall mobility is the size of the mean R over the mean resistivity, so in an anisotropic metal it mixes directions. It's left out where the anisotropy is extreme, or puts it above the mobility for every choice of axes. The ballistic conductance is per area of the named plane. x lies along a, y in the plane of a and b, and z at right angles to both.", "tests": "Our tests, as shares of a Hall tensor's largest component (or of 0.5e-10 m³/C, if that is more), for assumed scattering: in the main method, finer meshes and sheets moved about 4,000 metals' tensors at 0 K by a median 0.3%, about one in 100 by over 10%, and the worst by 56%. Our own sum over the triangles stands in for the orbits where the usual sheets failed, where ρλ differs over tenfold between directions, or where the tensors at 0 and 295 K lie very far apart. In PBEsol, VASP with BoltzTraP2 repeated 131 cells of up to 8 atoms within a median 2.5% for equal paths and 5% for equal times, though a tenth were over about 20% off, and the worst 73%. The finer settings moved the mean transverse magnetoresistance at 100 T nm by a median 0.3% of itself and up to 20%, where it's over 0.001%. HSE06's k-mesh is twice as coarse as the others', and neither it nor the phonons' meshes were tested.", "lab_check": "Our Hall coefficients missed their lab check, which was fixed beforehand for equal paths. In 15 nonmagnetic compounds at room temperature, two of them silicides and none an aluminide, the main method's differed from the measured ones by a median 59%, with one sign wrong, and 5 of 14 elements' signs were wrong too. For equal times the compounds' differed by 57%, with no sign wrong. With the phonons' own scattering they differed by 39%, with no sign wrong, in the 14 that gave a value. Most of the measurements are of films or were read off figures, and three doubtful ones were left out. Other studies of three of our worst misses, which we looked for only afterwards, differ from those used by up to tenfold and lie nearer to ours, so these figures may overstate our errors up to twofold.", "series": ["Crystals in Fm-3m with 1 Ge, 1 Li and 2 X in the primitive cell: Hall coefficients"], "with_the_phonons'_scattering": {"method": "The linearised Boltzmann equation was solved at 295 K, at each functional's own 0 K lattice and without spin–orbit coupling, with harmonic phonons and their couplings from density-functional perturbation theory. It leaves out thermal expansion, anharmonicity, defects and all other scattering. The mean free path is ρλ over the resistivity, averaged over three axes.", "by_method": {"r²SCAN": {"Hall_coefficient_1e-10_m3_C": 2.9, "resistivity_uohm_cm": 3.44, "mean_free_path_nm": 31.9, "Hall_mobility_cm2_V_s": 84.0, "cell_lengths_A": [5.86, 5.86, 5.86]}, "PBEsol": {"Hall_coefficient_1e-10_m3_C": 2.91, "resistivity_uohm_cm": 3.36, "mean_free_path_nm": 32.5, "Hall_mobility_cm2_V_s": 87.0, "cell_lengths_A": [5.836, 5.836, 5.836]}, "RPBE": {"Hall_coefficient_1e-10_m3_C": 3.02, "resistivity_uohm_cm": 3.93, "mean_free_path_nm": 29.0, "Hall_mobility_cm2_V_s": 77.0, "cell_lengths_A": [5.956, 5.956, 5.956]}}, "the_resistivity's_lab_check": "This method missed its lab check. At room temperature the main method differed from the measured phonon-limited resistivities of 10 compounds by a factor of 1.6 on average (7 too low). Studies of one compound can differ by 70%. It differed from 16 less certain values, most of which include defects' resistance, by a factor of 1.9 on average (15 too low)."}, "Hall_coefficient_at_295_K_for_assumed_scattering_1e-10_m3_C": {"r²SCAN": {"equal_mean_free_paths": 2.99, "equal_relaxation_times": 2.38}, "PBEsol": {"equal_mean_free_paths": 3.0, "equal_relaxation_times": 2.4}, "LAK": {"equal_mean_free_paths": 2.99, "equal_relaxation_times": 2.41}, "HSE06": {"equal_mean_free_paths": 2.99, "equal_relaxation_times": 2.44}, "r²SCAN with spin–orbit coupling": {"equal_mean_free_paths": 3.0, "equal_relaxation_times": 2.41}}, "its_mean_for_equal_paths": {"sign": "All 5 methods with a value have it positive, though they share that assumption.", "range_across_methods_1e-10_m3_C": 0.01, "as_percent_of_their_mean_size": 0.33}, "from_that_mean": {"r²SCAN": {"sign": "as of holes", "Hall_density_1e22_per_cm3": 2.09, "Hall_density_per_atom": 0.263, "Hall_mobility_for_each_nm_of_path_cm2_V_s": 2.72}, "PBEsol": {"sign": "as of holes", "Hall_density_1e22_per_cm3": 2.08, "Hall_density_per_atom": 0.262, "Hall_mobility_for_each_nm_of_path_cm2_V_s": 2.73}, "LAK": {"sign": "as of holes", "Hall_density_1e22_per_cm3": 2.08, "Hall_density_per_atom": 0.262, "Hall_mobility_for_each_nm_of_path_cm2_V_s": 2.71}, "HSE06": {"sign": "as of holes", "Hall_density_1e22_per_cm3": 2.09, "Hall_density_per_atom": 0.263, "Hall_mobility_for_each_nm_of_path_cm2_V_s": 2.71}, "r²SCAN with spin–orbit coupling": {"sign": "as of holes", "Hall_density_1e22_per_cm3": 2.08, "Hall_density_per_atom": 0.262, "Hall_mobility_for_each_nm_of_path_cm2_V_s": 2.71}}, "by_band_in_r²SCAN_for_equal_paths": {"about": "The bands near the Fermi level, upwards in energy, but for those with next to no part. Two that a screw axis sticks together on a face of the zone count as one.", "bands": [{"percent_of_the_conductivity": 6.3, "part_of_the_mean_Hall_coefficient_1e-10_m3_C": 0.419}, {"percent_of_the_conductivity": 33.0, "part_of_the_mean_Hall_coefficient_1e-10_m3_C": 1.3}, {"percent_of_the_conductivity": 60.7, "part_of_the_mean_Hall_coefficient_1e-10_m3_C": 1.27}]}, "magnetoresistance": {"about": "The rise of the resistivity in a field, in % and to no finer than 0.001, for equal paths. It depends only on the field times the path. A mean is over fields and currents along x, y and z. These values have no lab check.", "transverse_mean": {"r²SCAN": {"100 T nm": 0.3, "1000 T nm": 15.0}, "PBEsol": {"100 T nm": 0.31, "1000 T nm": 15.0}, "LAK": {"100 T nm": 0.29, "1000 T nm": 14.0}, "HSE06": {"100 T nm": 0.29, "1000 T nm": 14.0}, "r²SCAN with spin–orbit coupling": {"100 T nm": 0.28, "1000 T nm": 14.0}}, "longitudinal_mean": {"r²SCAN": {"100 T nm": 0.084, "1000 T nm": 2.3}, "PBEsol": {"100 T nm": 0.083, "1000 T nm": 2.3}, "LAK": {"100 T nm": 0.082, "1000 T nm": 2.3}, "HSE06": {"100 T nm": 0.084, "1000 T nm": 2.3}, "r²SCAN with spin–orbit coupling": {"100 T nm": 0.065, "1000 T nm": 2.1}}}, "Fermi_surface": {"r²SCAN": {"rho_lambda_1e-16_ohm_m2": 11.0, "mean_speed_1e5_m_s": 8.94, "ballistic_conductance_1e15_S_m2": {"(001)": 0.696, "(110)": 0.675, "(111)": 0.684}}, "PBEsol": {"rho_lambda_1e-16_ohm_m2": 11.0, "mean_speed_1e5_m_s": 8.52, "ballistic_conductance_1e15_S_m2": {"(001)": 0.695, "(110)": 0.675, "(111)": 0.683}}, "LAK": {"rho_lambda_1e-16_ohm_m2": 11.0, "mean_speed_1e5_m_s": 9.01, "ballistic_conductance_1e15_S_m2": {"(001)": 0.693, "(110)": 0.672, "(111)": 0.68}}, "HSE06": {"rho_lambda_1e-16_ohm_m2": 11.0, "mean_speed_1e5_m_s": 10.5, "ballistic_conductance_1e15_S_m2": {"(001)": 0.693, "(110)": 0.671, "(111)": 0.68}}, "r²SCAN with spin–orbit coupling": {"rho_lambda_1e-16_ohm_m2": 11.1, "mean_speed_1e5_m_s": 8.86, "ballistic_conductance_1e15_S_m2": {"(001)": 0.694, "(110)": 0.671, "(111)": 0.679}}}, "at_0_K": {"Hall_coefficient_1e-10_m3_C": {"r²SCAN": {"equal_mean_free_paths": 2.98, "equal_relaxation_times": 2.38}}, "largest_change_of_a_component_with_finer_meshes_and_sheets_in_r²SCAN": {"equal_mean_free_paths": {"1e-10_m3_C": 0.002, "percent_of_the_largest_component": 0.1}, "equal_relaxation_times": {"1e-10_m3_C": 0.001, "percent_of_the_largest_component": 0.1}}}, "copper_calculated_likewise": {"Hall_coefficient_at_295_K_1e-10_m3_C": {"with_the_phonons'_scattering": {"r²SCAN": -0.399, "PBEsol": -0.389, "RPBE": -0.477}, "equal_mean_free_paths": {"r²SCAN": -0.357, "PBEsol": -0.358, "LAK": -0.35, "HSE06": -0.375}, "equal_relaxation_times": {"r²SCAN": -0.452, "PBEsol": -0.453, "LAK": -0.444, "HSE06": -0.472}}, "transverse_magnetoresistance_at_100_T_nm_percent": {"r²SCAN": 0.027, "PBEsol": 0.027, "LAK": 0.027, "HSE06": 0.028}}, "structure_in_r²SCAN": {"conventional_cell": {"lengths_A": [5.8603, 5.8603, 5.8603], "angles_deg": [90.0, 90.0, 90.0]}, "primitive_vectors_A": [[0.0, 2.9302, 2.9302], [2.9302, 0.0, 2.9302], [2.9302, 2.9302, 0.0]], "fractional_sites": [["Li", 0.0, 0.0, 0.0], ["Rh", 0.25, 0.25, 0.25], ["Rh", 0.75, 0.75, 0.75], ["Ge", 0.5, 0.5, 0.5]]}, "run_times": ["r²SCAN relaxation of the crystal, with a search for lower electronic states, in our DFT code (4 atoms): 25 s on 32 vCPUs (Intel Xeon).", "r²SCAN Fermi sheets at 295 K, with their orbits in a magnetic field, in our DFT code (4 atoms): 46 s on 16 vCPUs (AMD EPYC 9R45).", "r²SCAN Fermi sheets at 0 K, with their orbits in a magnetic field, in our DFT code, 2 runs (4 atoms): 17 to 32 s each on 16 vCPUs (AMD EPYC, Intel Xeon).", "PBEsol Fermi sheets at 295 K, with their orbits in a magnetic field, in our DFT code (4 atoms): 33 s on 16 vCPUs (Intel Xeon).", "LAK Fermi sheets at 295 K, with their orbits in a magnetic field, in our DFT code (4 atoms): 56 s on 16 vCPUs (AMD EPYC 9755).", "HSE06 Fermi sheets at 295 K, with their orbits in a magnetic field, in our DFT code (4 atoms): 85 s on 16 vCPUs (AMD EPYC 9755).", "r²SCAN with spin–orbit coupling Fermi sheets at 295 K, with their orbits in a magnetic field, in our DFT code (4 atoms): 34 s on 16 vCPUs (AMD EPYC).", "r²SCAN phonons and their Hall coefficient, in our DFT code (4 atoms): 372 s on 32 vCPUs (Intel Xeon).", "PBEsol relaxation of the crystal, with a search for lower electronic states, in our DFT code (4 atoms): 22 s on 32 vCPUs (AMD EPYC).", "PBEsol phonons and their Hall coefficient, in our DFT code (4 atoms): 190 s on 32 vCPUs (Intel Xeon).", "RPBE relaxation of the crystal, with a search for lower electronic states, in our DFT code (4 atoms): 30 s on 32 vCPUs (Intel Xeon).", "RPBE phonons and their Hall coefficient, in our DFT code (4 atoms): 320 s on 32 vCPUs (AMD EPYC 9755)."]}